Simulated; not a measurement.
{"formula": "Ba2Mg2MnF10", "space_group": "C2/m", "property": "relaxed structure and formation energy", "method": {"name": "r²SCAN+U (U = 1.7 eV on Mn)", "program": "dft", "known_error": "On oxides and halides with a U in our tests, it missed measured formation enthalpies by 0.03 eV per atom and volumes by 1% on average. Its competing phases and elements may have used any of our builds. Put on one zero, their energies agreed within 0.13 meV per atom in nine of ten, but about one magnetic run in fifty ended in another state."}, "notes": ["A learned potential took the relaxation's first steps, and DFT finished it. No distortion of lower symmetry was looked for, except any that an order of spins or orbitals brings, so the crystal may be unstable against one.", "The hull is built from a list of measured and predicted phases of these elements, in the same method. Most of those were relaxed by a learned potential and then loosely by DFT, which in a few left the potential's cell as it was.", "The energies of the metals with a U, and of O₂, F₂ and Cl₂, each have a shift that is fitted to measured formation enthalpies.", "In our tests on fluorides of Cr and Co, the method favoured the metal's higher valence by about 0.2 eV per metal atom, which bears on the energy above the hull.", "A label such as Ba1 counts that element's sites, in the structure's order.", "The formation energy is relative to bcc Ba, hcp Mg, Mn's fitted energy and F₂'s fitted energy.", "Our list of phases has no other structure of this formula, so none was compared.", "The relaxed crystal is itself among the listed phases, one from the Materials Project.", "In our tests on five chlorides and bromides, the gap in r²SCAN with a U was up to 1.5 eV too narrow. We have tested no fluoride, whose gap may be several eV too narrow.", "r²SCAN+U can choose the wrong magnetic order, or give one to a crystal that really has none."], "caution": "Some of these results are doubtful; see the notes after them.", "structure": {"cell": {"a": 18.447, "b": 5.895, "c": 8.14, "beta": 111.19}, "sites": [["Ba", "4i", 0.1176, 0, 0.7242], ["Ba", "4i", 0.2141, 0, 0.3006], ["Mg", "4g", 0, 0.2442, 0], ["Mg", "4i", 0.3235, 0, 0.9909], ["Mn", "4i", 0.4245, 0, 0.556], ["F", "4e", 0.25, 0.25, 0], ["F", "4h", 0, 0.2617, 0.5], ["F", "4i", 0.0208, 0, 0.1757], ["F", "4i", 0.2692, 0, 0.7398], ["F", "4i", 0.363, 0, 0.2513], ["F", "4i", 0.4772, 0, 0.8289], ["F", "8j", 0.1091, 0.245, 0.0154], ["F", "8j", 0.1574, 0.2512, 0.4871]], "relaxed_in": "r²SCAN+U (U = 1.7 eV on Mn)", "before_relaxation": {"source": "a calculated one from the Materials Project", "space_group": "C2/m", "cell": {"a": 18.821, "b": 6.012, "c": 8.193, "beta": 110.94}, "sites": [["Ba", "4i", 0.1166, 0, 0.7247], ["Ba", "4i", 0.2164, 0, 0.3062], ["Mg", "4g", 0, 0.2451, 0], ["Mg", "4i", 0.3227, 0, 0.9862], ["Mn", "4i", 0.4246, 0, 0.5545], ["F", "4e", 0.25, 0.25, 0], ["F", "4h", 0, 0.2615, 0.5], ["F", "4i", 0.0157, 0, 0.1731], ["F", "4i", 0.2662, 0, 0.7349], ["F", "4i", 0.3626, 0, 0.2485], ["F", "4i", 0.4793, 0, 0.8284], ["F", "8j", 0.1103, 0.247, 0.0239], ["F", "8j", 0.1553, 0.2519, 0.4834]]}}, "values": {"formation_energy_eV_per_atom": -3.821, "energy_above_hull_meV_per_atom": 0, "band_gap_eV": 4.65, "gap_is_direct": false, "least_direct_gap_eV": 4.68, "density_g_per_cm3": 4.57, "volume_Å3_per_atom": 13.76, "magnetic_order": "ferromagnetic", "kind_of_order_is_decided_in_this_method": false, "net_moment_μB_per_formula_unit": 5.0, "dimensions_of_bonding": 3, "is_polar": false, "nearest_neighbours_Å": {"Mg–F": 1.92, "Mn–F": 2.04, "Ba–F": 2.6}, "neighbours": {"Ba1": "12 F at 2.74 to 3.04 Å [BaF₁₂ cuboctahedron]", "Ba2": "11 F at 2.60 to 3.13 Å [2 more F at 3.34 to 3.35 Å]", "Mg1 and Mg2": "6 F at 1.92 to 2.02 Å [MgF₆ octahedron, angles 82 to 100°]", "Mn": "6 F at 2.04 to 2.33 Å [MnF₆ octahedron, uneven bonds, angles 77 to 102°]", "F1": "2 Mg at 2.02 Å (180° apart) and 4 Ba (2 at 3.04 and 2 at 3.13 Å)", "F2": "2 Mn at 2.14 Å (98° apart) and 2 Ba at 2.75 Å", "F3": "2 Mg at 1.97 Å (94° apart) and 1 Ba at 2.95 Å", "F4": "1 Mg at 1.92 Å and 3 Ba (1 at 2.75 and 2 at 2.99 Å)", "F5": "1 Mg at 1.98 Å, 1 Mn at 2.33 Å and 3 Ba (1 at 2.91 and 2 at 2.97 Å)", "F6": "2 Mg at 1.99 Å and 1 Mn at 2.08 Å", "F7": "2 Mg at 1.96 and 1.97 Å (130° apart) and 2 Ba at 2.82 and 2.83 Å", "F8": "1 Mn at 2.04 Å and 3 Ba (1 at 2.60, 1 at 2.74 and 1 at 2.79 Å)"}, "shortest_distances_of_other_pairs_Å": {"Mg–Mg": 2.88, "Mn–Mn": 3.23, "Ba–Mg": 3.63, "Ba–Mn": 3.64, "Mg–Mn": 3.69}, "lowest_mixture_of_other_formulas": [{"formula": "Ba2Mg3F10", "space_group": "C2/m", "share_of_atoms": 0.667, "formation_energy_eV_per_atom": -4.002, "structure_is_from": "the Materials Project"}, {"formula": "BaMnF4", "space_group": "Cmc2_1", "share_of_atoms": 0.267, "formation_energy_eV_per_atom": -3.58, "structure_is_from": "the Materials Project"}, {"formula": "MnF2", "space_group": "P4_2/mnm", "share_of_atoms": 0.067, "formation_energy_eV_per_atom": -2.953, "structure_is_from": "the Materials Project"}], "energy_above_that_mixture_meV_per_atom": -1}, "notes_on_the_results": {"notes": ["Another state ties with parallel spins, which are shown by convention.", "Through its 12 F, Ba1 shares faces with 3 Ba, 3 Mg and 2 Mn, edges with 2 Ba and 2 Mg, and corners with 4 Ba and 2 Mn. Through its 11 F, Ba2 shares faces with 3 Ba, 3 Mg and 1 Mn, edges with 3 Ba, and corners with 4 Ba, 2 Mg and 2 Mn. Through its 6 F, Mg1 shares edges with 2 Ba and 2 Mg, and corners with 2 Ba, 2 Mg (Mg–F–Mg 130°) and 2 Mn. Through its 6 F, Mg2 shares faces with 6 Ba, and corners with 4 Mg (Mg–F–Mg 130 to 180°) and 1 Mn. Through its 6 F, Mn shares faces with 3 Ba, an edge with 1 Mn, and corners with 4 Ba and 3 Mg.", "The magnetic order is undecided, since the lowest states are too close to rank with confidence.", "The gap depends on the order: in r²SCAN+U and on the same k-points, another state, with opposed spins and no net moment, has a gap that is 0.21 eV wider.", "Occupations of the d shells' natural orbitals, out of 1 for each spin, with U = 1.7 eV on Mn: Mn, majority 1.00 × 4, 0.99 and minority 0.08, 0.06, 0.03 × 3.", "The band gap is indirect, from the zone-boundary point k = (1, 0, 0) to Γ. Both edges of the gap belong to the majority spin. The least direct gap within one spin lies at Γ. Here k is in the reciprocal axes of the conventional cell."]}, "run_times": {"relaxation_and_ground_state": ["The learned potential PET-OMat, first guess at the structure, which DFT may not use (30 atoms): 9 s on 4 vCPUs (Intel Xeon).", "r²SCAN+U single point, 13 runs (spin-polarised): from 12 s (30 atoms, 16 k-points, light settings) to 2.8 min (30 atoms, 120 k-points) on 4 vCPUs, summing to 12 min.", "r²SCAN+U single point, 5 runs (spin-polarised): from 7 s (30 atoms, 24 k-points, light settings) to 55 s (60 atoms, 60 k-points) on 16 vCPUs, summing to 1.7 min.", "r²SCAN+U single point (60 atoms, 18 k-points, spin-polarised, light settings): 4 s on one H100 GPU.", "r²SCAN+U relaxation (30 atoms, 24 k-points, spin-polarised, 6 steps): 53 s on 4 vCPUs (AMD EPYC).", "r²SCAN+U single point with band energies (30 atoms, 120 k-points, bands at 74 k-points, spin-polarised): 36 s on 16 vCPUs (AMD EPYC).", "r²SCAN+U single point with band energies (30 atoms, 120 k-points, bands at 25 k-points, spin-polarised): 2.0 min on 4 vCPUs (Intel Xeon Platinum 8488C).", "Together these used 99 vCPU-minutes and 4 s of an H100."]}}